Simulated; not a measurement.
{"material": "amorphous Si₇₃Al₂₇ oxide", "family": "silicate, aluminate and oxynitride glasses", "design": {"Al": 27, "Mg": 0, "Sr": 0, "La": 0, "Y": 0, "Sc": 0, "Ta": 0, "Ti": 0, "nitrogen": 0}, "nominal_atomic_percent": {"Si": 25.48, "Al": 9.42, "O": 65.1}, "method": "A learned potential (a NEP fitted to r²SCAN) cooled 16 melts of about 401 atoms from 3930 K at 7 K/ps in LAMMPS. Anions were kept from pairing in the melts, and any percentage of N in the name is of the anions. The densities and neighbours are the potential's, at 300 K, over the 16 that stayed amorphous. The mean coordination counts the anions around a cation, which lie within 2.4 Å of Al and 2.1 Å of Si. The neighbours are counted in the same way. The rest are means over small cells, which the potential quenched faster. r²SCAN in the DFT code relaxed the atoms without spin, in a cell whose volume the potential had set, and HSE06 was run on the result. A gap lies between a cell's highest filled and lowest empty levels at Γ, so tail and defect states count. The formation energy is from the elements' crystals and O₂ and N₂ molecules, with no correction. The quench is many orders of magnitude faster than any real melt's, and the glass has no hydrogen or pores, so a deposited film may be denser or lighter. This composition may crystallise or unmix when it is really melted.", "check_against_measurements": {"summary": "This method's density was compared with 56 measurements on bulk silicate, aluminate and oxynitride glasses, of which 23 were new after the potential's last refit. It was 4% low on average and 11% low at worst, in the only glass with Ta, and a change between two glasses was off by 3.7% (root mean square). Only one glass had Ti, and every one with nitrogen also had Mg, Sr, Sc, Y or La. The number density is the same quantity over the known mean mass, so it has the same errors. No deposited film was compared, and nor was any gap, formation energy or coordination number.", "properties": {"density": {"bar": "met", "least_change_taken_as_resolved": "8%"}, "number density": {"bar": "met", "least_change_taken_as_resolved": "8%"}}}, "density_g_per_cm3": {"mean": 2.299, "standard_error": 0.012}, "atoms_per_nm3": {"mean": 68.847, "standard_error": 0.356}, "mean_coordination": {"mean": 4.042, "standard_error": 0.004}, "formation_energy_ev_per_atom": {"mean": -2.934, "standard_error": 0.005}, "r2scan_gap_ev": {"mean": 4.928, "standard_error": 0.083}, "hse06_gap_ev": {"mean": 6.035, "standard_error": 0.084}, "each_glass_density_g_per_cm3": [2.289, 2.238, 2.363, 2.285, 2.309, 2.304, 2.265, 2.298, 2.281, 2.259, 2.379, 2.373, 2.272, 2.371, 2.235, 2.27], "neighbours": {"Al": {"O": {"number": 4.149, "distance_angstrom": 1.8}}, "Si": {"O": {"number": 4.002, "distance_angstrom": 1.627}}}, "small_cells": {"asked": 6, "relaxed": 6, "with_hse06": 6, "whose_relaxation_ended_early": 0, "with_crystalline_order": 0}, "run_times": ["a learned potential's quench at 7 K/ps in LAMMPS, 4 melts to a run, 4 runs (401 atoms): 2,966 to 3,001 s each on 4 vCPUs (AMD EPYC).", "a learned potential's quench of 6 small cells in LAMMPS (80 atoms): 197 s on 4 vCPUs (Intel Xeon).", "r²SCAN relaxation, 6 runs (78 to 83 atoms): 14 to 41 s each on 16 vCPUs (AMD EPYC, Intel Xeon).", "r²SCAN single point, 6 runs (78 to 83 atoms): 5 to 10 s each on 16 vCPUs (AMD EPYC).", "HSE06 single point, 6 runs (78 to 83 atoms): 11 to 22 s each on 16 vCPUs (AMD EPYC, Intel Xeon)."]}